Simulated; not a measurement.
{"formula": "Zr4TiN5", "space_group": "I4/m", "property": "electric field gradients and quadrupole couplings", "method": {"name": "r²SCAN", "program": "dft", "known_error": "In our tests on 74 crystals, 83 quadrupole couplings of various elements lay typically 10% from the measured ones, and within 25% four times in five, though small ones can be far off."}, "notes": ["The gradients are for atoms at rest. Vzz is the tensor's principal value of largest size. A coupling is the size of eQVzz/h, for the isotope's tabulated quadrupole moment Q (Stone, IAEA, INDC(NDS)-0833, 2021). A site's number counts its element's sites in the structure's order."], "caution": "Some of these results are doubtful; see the notes after them.", "values": {"sites": {"Zr": {"Vzz_1e21_V_per_m2": 1.31, "asymmetry": 0.16, "isotope": "91Zr", "quadrupole_coupling_size_MHz": 5.59, "highest_NQR_line_MHz": 1.67}, "Ti": {"Vzz_1e21_V_per_m2": 1.51, "asymmetry": 0.0, "isotope": "49Ti", "quadrupole_coupling_size_MHz": 9.03, "highest_NQR_line_MHz": 1.94}, "N1": {"Vzz_1e21_V_per_m2": 1.77, "asymmetry": 0.0, "Vzz_axis": "along c (towards a neighbouring Ti)", "isotope": "14N", "quadrupole_coupling_size_MHz": 0.876, "highest_NQR_line_MHz": 0.657}, "N2": {"Vzz_1e21_V_per_m2": 0.97, "asymmetry": 0.04, "Vzz_axis": "at right angles to c (along its bonds to Ti and Zr)", "isotope": "14N", "quadrupole_coupling_size_MHz": 0.48, "highest_NQR_line_MHz": 0.364}}}, "structure": {"cell": {"a": 7.159, "c": 4.53}, "sites": [["Zr", "8h", 0.2014, 0.3979, 0], ["Ti", "2a", 0, 0, 0], ["N", "2b", 0, 0, 0.5], ["N", "8h", 0.0983, 0.705, 0]], "relaxed_in": "r²SCAN", "starting_structure": "a calculated one from the Alexandria database"}, "ground_state": {"method": "r²SCAN", "program": "dft", "energy_above_hull_meV_per_atom": 49, "magnetic_order": "none"}, "notes_on_the_results": {"notes": ["By Löwdin's projections, N1's p orbital along the axis of Vzz holds 1.41 electrons, and the two across it 1.44 each on average; N2's p orbital along the axis of Vzz holds 1.42 electrons, and the two across it 1.43 each on average. These counts move charge from anions to cations, so they compare only between sites with like neighbours, and to about 0.03 electron. In our tests an imbalance of under 0.2 electron followed the gradient poorly.", "At Zr and Ti, a coarser mesh of k-points may change the gradient by up to a quarter, or by 0.04 × 10²¹ V/m² where it is small."]}, "run_times": {"this_property": ["r²SCAN single point with electric field gradients, 2 runs (10 atoms): 14 s (2,048 k-points) and 16 s (4,000 k-points) on 16 vCPUs (AMD EPYC).", "r²SCAN single point (10 atoms, 768 k-points): 19 s on 4 vCPUs (AMD EPYC).", "Together these used 9.3 vCPU-minutes."]}}